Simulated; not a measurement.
{"formula": "YAu2Al4", "space_group": "Pnma", "property": "relaxed structure and formation energy", "method": {"name": "r²SCAN", "program": "our DFT code", "known_error": "On alloys and other crystals with few anions or none in our tests, it missed measured formation enthalpies by 0.05 eV per atom and volumes by 1.5% on average. Its competing phases and elements may have used any of our builds. Put on one zero, their energies agreed within 0.13 meV per atom in nine of ten, but about one magnetic run in fifty ended in another state."}, "notes": ["A learned potential took the relaxation's first steps, and DFT finished it. No distortion of lower symmetry was looked for, except any that an order of spins or orbitals brings, so the crystal may be unstable against one.", "The values with spin–orbit coupling rest on a further run, with no atom moved. All the others leave it out. In our tests on six compounds, our DFT code and VASP differed by 0.01 eV per atom on average in the coupling's effect on the formation energy.", "The hull is built from a list of measured and predicted phases of these elements, in the same method. Most of those were relaxed by a learned potential and then loosely by DFT, which in a few left the potential's cell as it was.", "In our tests the cohesive energies of 22 transition metals missed by 0.4 eV per atom on average, and a compound carries its elements' errors in proportion.", "The states at the Fermi level are averaged over about 0.1 eV.", "A label such as Au1 counts that element's sites, in the structure's order.", "The formation energy is relative to hcp Y (ferromagnetic in r²SCAN, unlike the real metal; the moments lower that metal by about 40 meV per Y atom), fcc Au and fcc Al.", "Our list of phases has no other structure of this formula, so none was compared."], "structure": {"cell": {"a": 17.16, "b": 4.304, "c": 6.889}, "sites": [["Y", "4c", 0.1408, 0.25, 0.0152], ["Au", "4c", 0.2161, 0.25, 0.5385], ["Au", "4c", 0.4642, 0.25, 0.7488], ["Al", "4c", 0.0659, 0.25, 0.4731], ["Al", "4c", 0.3088, 0.25, 0.2357], ["Al", "4c", 0.3163, 0.25, 0.8322], ["Al", "4c", 0.4652, 0.25, 0.3602]], "relaxed_in": "r²SCAN", "before_relaxation": {"source": "a calculated one from the Alexandria database", "space_group": "Pnma", "cell": {"a": 17.315, "b": 4.338, "c": 6.896}, "sites": [["Y", "4c", 0.1409, 0.25, 0.0131], ["Au", "4c", 0.2169, 0.25, 0.5327], ["Au", "4c", 0.4638, 0.25, 0.7486], ["Al", "4c", 0.0669, 0.25, 0.4755], ["Al", "4c", 0.3108, 0.25, 0.2304], ["Al", "4c", 0.3157, 0.25, 0.8269], ["Al", "4c", 0.4649, 0.25, 0.3572]]}}, "values": {"formation_energy_eV_per_atom": -0.633, "energy_above_hull_meV_per_atom": 14, "cohesive_energy_eV_per_atom": 4.25, "band_gap_eV": 0.0, "states_at_fermi_level_per_eV_per_atom": 0.23, "unenhanced_sommerfeld_coefficient_mJ_per_K2_per_mol_of_atoms": 0.53, "density_g_per_cm3": 7.71, "volume_Å3_per_atom": 18.17, "magnetic_order": "none", "formation_energy_with_spin_orbit_eV_per_atom": -0.668, "band_gap_with_spin_orbit_eV": 0.0, "states_at_fermi_level_with_spin_orbit_per_eV_per_atom": 0.23, "dimensions_of_bonding": 3, "is_polar": false, "nearest_neighbours_Å": {"Au–Al": 2.58, "Y–Al": 3.01}, "neighbours": {"Y": "10 Al at 3.01 to 3.41 Å and 4 Au (2 at 3.24 and 2 at 3.27 Å)", "Au1 and Au2": "7 Al at 2.58 to 2.70 Å and 2 Y at 3.24 to 3.27 Å", "Al1": "4 Au (1 at 2.59, 1 at 2.62 and 2 at 2.70 Å), 5 Al (1 at 2.87, 2 at 3.11 and 2 at 3.14 Å) and 1 Y at 3.41 Å", "Al2 and Al4": "3 Au at 2.58 to 2.68 Å, 4 Al at 2.78 to 3.12 Å and 3 Y at 3.01 to 3.26 Å", "Al3": "4 Au (1 at 2.60, 2 at 2.64 and 1 at 2.66 Å), 5 Al (1 at 2.78 and 4 at 3.11 Å) and 3 Y (2 at 3.15 and 1 at 3.26 Å)"}, "lowest_mixture_of_other_formulas": [{"formula": "Y3Au4Al7", "space_group": "C2/m", "share_of_atoms": 0.5, "formation_energy_eV_per_atom": -0.75, "structure_is_from": "Alexandria"}, {"formula": "YAu3Al7", "space_group": "R-3c", "share_of_atoms": 0.393, "formation_energy_eV_per_atom": -0.564, "structure_is_by_analogy": true}, {"formula": "AuAl2", "space_group": "Fm-3m", "share_of_atoms": 0.107, "formation_energy_eV_per_atom": -0.483, "structure_is_from": "the Materials Project"}], "energy_above_that_mixture_meV_per_atom": 14}, "notes_on_the_results": {"notes": ["No lower state came from starting with parallel or opposed spins."]}, "run_times": {"relaxation_and_ground_state": ["The learned potential PET-MAD, first guess at the structure, which DFT may not use (28 atoms): 12 s on 4 vCPUs (AMD EPYC).", "Our DFT code, r²SCAN single point, 2 runs (28 atoms): 48 s (60 k-points, light settings) and 75 s (24 k-points, spin-polarised) on 4 vCPUs (Intel Xeon).", "Our DFT code, r²SCAN single point, 10 runs: from 18 s (28 atoms, 80 k-points, light settings) to 55 s (56 atoms, 30 k-points, spin-polarised, light settings) on 16 vCPUs (Intel Xeon), summing to 5.7 min.", "Our DFT code, r²SCAN relaxation, 2 runs (28 atoms, 5 steps): 22 s (84 k-points) and 32 s (160 k-points) on 16 vCPUs (Intel Xeon).", "Our DFT code, r²SCAN single point with band energies (28 atoms, 100 k-points, bands at 118 k-points): 57 s on 16 vCPUs (Intel Xeon).", "Our DFT code, r²SCAN single point with density of states (28 atoms, 64 k-points, 512-point k-mesh for the density of states): 36 s on 16 vCPUs (Intel Xeon).", "Our DFT code, r²SCAN+SOC single point with density of states (28 atoms, 64 k-points, 512-point k-mesh for the density of states): 2.0 min on 16 vCPUs (Intel Xeon).", "Together these used 2.9 vCPU-hours."]}}